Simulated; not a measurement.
{"formula": "TaCo2B3", "space_group": "Pnma", "property": "electric field gradients and quadrupole couplings", "method": {"name": "r²SCAN", "program": "dft", "known_error": "In our tests on 74 crystals, none a known magnet or with a U, 83 quadrupole couplings lay typically 10% from the measured ones, but small ones can be far off, and in four salts with nearly degenerate d orbitals Fe's Mössbauer splittings were mostly 1.6 to 3 times too large."}, "notes": ["The gradients are for atoms at rest. Vzz is the tensor's principal value of largest size. A coupling is the size of eQVzz/h, for the isotope's tabulated quadrupole moment Q (Stone, IAEA, INDC(NDS)-0833, 2021). A site's number counts its element's sites in the structure's order.", "Spin–orbit coupling is left out, which can move the gradients at and beside Ta. In our tests it moved some heavy elements' by next to nothing, and Bi's in Bi₂Se₃ by over half.", "The gradients are those of the magnetic state, whose order, uneven filling of the orbitals or slight distortion can give a site a gradient or an asymmetry that the structure's symmetry forbids. Where it makes a site's atoms differ, the largest is given. An NQR line leaves out the hyperfine field of that order, which would split it.", "The remaining notes are on the crystal's structure and ground state.", "r²SCAN puts the magnetic metals Cr, Fe and Co too low in energy beside many of their compounds, so one that has been made can seem unstable, most of all where that element is among its competing phases.", "r²SCAN can give a metal moments that are too large, or that the real one lacks, and can choose the wrong order."], "caution": "Some of these results are doubtful; see the notes after them.", "values": {"sites": {"Ta": {"Vzz_1e21_V_per_m2": -5.18, "asymmetry": 0.65, "isotope": "181Ta", "quadrupole_coupling_size_MHz": 397, "highest_NQR_line_MHz": 81.2}, "Co1": {"Vzz_1e21_V_per_m2": 2.36, "asymmetry": 0.64, "isotope": "59Co", "quadrupole_coupling_size_MHz": 23.9, "highest_NQR_line_MHz": 4.91}, "Co2": {"Vzz_1e21_V_per_m2": 1.47, "asymmetry": 0.04, "isotope": "59Co", "quadrupole_coupling_size_MHz": 14.9, "highest_NQR_line_MHz": 3.2}, "B1": {"Vzz_1e21_V_per_m2": -0.32, "asymmetry": 0.06, "Vzz_axis": "at 24° to its shortest bond (to B)", "isotope": "11B", "quadrupole_coupling_size_MHz": 0.311, "highest_NQR_line_MHz": 0.155}, "B2": {"Vzz_1e21_V_per_m2": 0.27, "asymmetry": 0.88, "Vzz_axis": "at 73° to its shortest bond (to B)", "isotope": "11B", "quadrupole_coupling_size_MHz": 0.267, "highest_NQR_line_MHz": 0.15}, "B3": {"Vzz_1e21_V_per_m2": -0.41, "asymmetry": 0.54, "Vzz_axis": "at 44° to its shortest bond (to B)", "isotope": "11B", "quadrupole_coupling_size_MHz": 0.404, "highest_NQR_line_MHz": 0.211}}}, "structure": {"cell": {"a": 5.345, "b": 3.242, "c": 12.245}, "sites": [["Ta", "4c", 0.0415, 0.25, 0.1846], ["Co", "4c", 0.0161, 0.25, 0.4108], ["Co", "4c", 0.1493, 0.25, 0.9658], ["B", "4c", 0.1258, 0.25, 0.6896], ["B", "4c", 0.2634, 0.25, 0.5544], ["B", "4c", 0.2979, 0.25, 0.815]], "relaxed_in": "r²SCAN", "starting_structure": "a calculated one from the Materials Cloud three-dimensional crystals database, as copied in the data set Massive Atomic Diversity"}, "ground_state": {"method": "r²SCAN", "program": "dft", "energy_above_hull_meV_per_atom": 12, "magnetic_order": "ferromagnetic"}, "notes_on_the_results": {"notes": ["By Löwdin's projections, B1's p orbital along the axis of Vzz holds 0.90 electrons, and the two across it 0.91 each on average; B2's p orbital along the axis of Vzz holds 0.94 electrons, and the two across it 0.93 each on average; B3's p orbital along the axis of Vzz holds 0.94 electrons, and the two across it 0.90 each on average. These counts move charge from anions to cations, so they compare only between sites with like neighbours, and to about 0.03 electron. In our tests an imbalance of under 0.2 electron followed the gradient poorly.", "At Ta, Co1 and Co2, a coarser mesh of k-points may change the gradient by up to a quarter, or by 0.04 × 10²¹ V/m² where it is small.", "Where the asymmetry is near 1, Vzz's sign and axis say little."]}, "run_times": {"this_property": ["r²SCAN single point with electric field gradients, 2 runs (24 atoms, spin-polarised): 68 s (420 k-points) and 1.8 min (936 k-points) on 16 vCPUs (AMD EPYC).", "r²SCAN single point (24 atoms, 432 k-points, spin-polarised): 70 s on 16 vCPUs (AMD EPYC).", "Together these used 65 vCPU-minutes."]}}